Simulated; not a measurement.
{"formula": "SrIn4", "space_group": "I4/mmm", "property": "Bader charges", "method": {"name": "r²SCAN, with Bader's analysis of the density", "program": "our DFT code", "known_error": "In our tests on over 100 crystals, our DFT code's and VASP's mean charges of an element differed by 0.01 e in the median, and by about 0.3 e at most, in perchlorates, where our DFT code's match a calculation with all the electrons."}, "notes": ["Sites are numbered by element in the order of the structure's list, and are given only where an element's atoms differ by 0.05 e or more.", "A Bader charge is not an oxidation state: in a salt it's usually smaller, and in an alloy it also counts how the atoms share the space.", "Our own script averages the atoms' charges, and gives any maximum of the density on a bond between two like atoms of a non-metal or metalloid to those atoms.", "Electrons between the atoms, as in an electride, count as an atom's unless the density has a maximum there."], "values": {"mean_charges_e": {"Sr": 1.42, "In": -0.36}, "charges_of_unlike_sites_e": {"In1": -0.24, "In2": -0.47}, "mean_basin_volumes_Å3": {"Sr": 23.0, "In": 30.7}}, "structure": {"cell": {"a": 4.905, "c": 12.128}, "sites": [["Sr", "2a", 0, 0, 0], ["In", "4d", 0, 0.5, 0.25], ["In", "4e", 0, 0, 0.3856]], "relaxed_in": "r²SCAN", "starting_structure": "a calculated one from the Materials Project"}, "ground_state": {"method": "r²SCAN", "program": "our DFT code", "energy_above_hull_meV_per_atom": 0, "magnetic_order": "none"}, "run_times": {"this_property": ["Our DFT code, r²SCAN single point with Bader charges (5 atoms, 576 k-points): 6 s on 4 vCPUs (AMD EPYC)."]}}